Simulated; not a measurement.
{"title": "Co-reactant's ligand exchange, on hydroxylated bixbyite Y₂O₃(111), with 3.1 bridging OH per nm²: first Y(MeCp)₃ binds at O–H and loses MeCp as MeCpH; and in this step H₂O replaces the grafted group's MeCp with OH, releasing MeCpH", "sort": "co-reactant's ligand exchange", "process": "Steps of this sort occur in a co-reactant's half-cycle of atomic layer deposition. These molecules and this surface are one of many combinations that were calculated for comparison, and need not be a working process.", "equation": "O–Y(MeCp)₂* + H₂O → O–Y(MeCp)(OH)* + MeCpH", "notation": "A star marks what is bound to the surface. The atoms before a grafted atom count the surface's hydrogens that its ligands have taken, and it may be bonded to more. MeCp is methylcyclopentadienyl.", "surface": "hydroxylated bixbyite Y₂O₃(111), with 3.1 bridging OH per nm², carrying the product of O–H* + Y(MeCp)₃ → O–Y(MeCp)₂* + MeCpH. Its Y atom is bonded to one O and one OH of the face's own", "molecules": ["Y(MeCp)₃, tris(methylcyclopentadienyl)yttrium", "H₂O, water", "MeCpH, 1-methylcyclopentadiene"], "series": [{"series": "on several surfaces: first Y(MeCp)₃ binds at X–H and loses MeCp as MeCpH; and in this step H₂O replaces the grafted group's MeCp with OH, releasing MeCpH", "what_changes": "the surface", "here": "hydroxylated bixbyite Y₂O₃(111), with 3.1 bridging OH per nm²"}, {"series": "on hydroxylated bixbyite Y₂O₃(111), with 3.1 bridging OH per nm²: first YL₃ binds at O–H and loses L as HL; and in this step H₂O replaces the grafted group's L with OH, releasing HL", "what_changes": "the ligand L", "here": "MeCp"}], "method": {"slab": "The slab was cut from the bulk crystal, with 3 trilayers, of which the lowest is held. Water was split on it, at places that were sought with the learned potential PET-MAD and ranked in r²SCAN+rVV10. Its back has the same ending, which is held too. The cell has r²SCAN+rVV10's own lattice constants. For this record DFT relaxed all but the 49 held atoms of the slab's 164 (Y₄₉C₁₂H₂₅O₇₈), in a periodic cell of 14.97 by 14.97 Å at 120° (1.94 nm²) that is 30 Å high.", "dft": "Plane-wave PAW DFT in our DFT code, with a cutoff of 540 eV (around which the plane waves fade out), the Γ point alone, Gaussian smearing of 0.01 eV and a dipole correction. Each gas is one molecule in a box, at the same cutoff. Structures were converged on r²SCAN+rVV10's own forces, to 0.03 eV/Å unless a doubt says otherwise, by our optimiser, in which a learned potential only chooses the next point. Each energy is then a single point with a search for lower electronic states, magnetic ones included. The values in HSE06-D3(BJ), rev-vdW-DF2, RPBE and ωB97M-V are such single points on r²SCAN+rVV10's structures, and not those methods' own minima or saddles. RPBE has no dispersion term, so can put a state that dispersion binds, as it does a large adsorbed molecule, far too high.", "search": "Paths were searched with the potential PET-MAD (PET-MAD-S 1.6, learned from r²SCAN without spin), with D3(BJ) added. From 10 choices of reacting atoms it relaxed 210 poses with the bonds half made, tried to climb from 32 of them to saddles, and drove the bonds from 20 other starts, and found 26 paths, repeats included. The choices were of these sorts: at the grafted Y, with the molecule's hydrogen going straight to the MeCp; at the grafted Y, with the molecule's proton passed on by an OH bonded to two Y; at the grafted Y, with the molecule's proton passed on by an OH bonded to three Y. A second learned potential made 164 further searches for saddles and relaxed 200 poses of the adsorbed gas. The path that is given began as the second potential's proposal. 9 of the lowest paths were then tried in DFT. The record gives one that runs downhill from the gas if there is one, and otherwise the lowest, preferring those without side reactions. Each saddle has a negative curvature in DFT, and was followed down on both sides. A lower path, or another reaction altogether, may exist. Any barrier between the gas and the path's start wasn't searched for in DFT.", "zero_point_terms": "They are harmonic, from the vibrations of 17 atoms at and around the reacting bonds, with all the others held. Each is for r²SCAN+rVV10's own states, and needn't suit a method whose value is between others.", "warnings": "The optimiser's points go through the program's interface for dynamics, which can warn of a trajectory's energy whenever the search jumps to an unrelated structure. A real change of electronic state at a given structure shows against its single point, and is then listed as a doubt."}, "known_errors": ["This sort of step missed our check against measurements. Against 4 measured apparent activation energies, of silanes with silica's OH and of water with Al–CH₃, with zero-point terms added, r²SCAN+rVV10 was off by 0.27 eV on average (31% of their mean size), and too low in 2. On the same structures the error was 0.26 eV (30%) in HSE06-D3(BJ), 0.28 eV (33%) in rev-vdW-DF2, 0.48 eV (56%) in RPBE. Of 5 differences over 0.3 eV between those cases, r²SCAN+rVV10 had the right sign in 3, and was off by 0.45 eV (55%) on average. One reference was measured in supercritical CO₂, and one is our slope through two measured rates. No barrier of a metal precursor, or on a nitride, was checked. As a rough test of energies, one molecule's ligand exchanges in r²SCAN+rVV10 released this share of a whole cycle's measured heat, which includes the film's condensation: 72% for Al₂O₃.", "In 97 random steps of this kind, searched with one potential, a second search with twice the tries found a path more than 0.1 eV lower, or one with no barrier, in 16, where barriers averaged 0.9 eV. Three slower ones hadn't ended, and neither search can find a mechanism that wasn't among its routes.", "On our structures, mostly of non-metals, VASP's single points repeated 133 of r²SCAN+rVV10's barriers to 0.008 eV on average (1% of their mean size), and 159 reaction energies to 0.012 eV (1%). A finer k-mesh moved such values by under 0.01 eV on average (under 1%), and by 0.17 eV at most.", "Energies are electronic ones, extrapolated to no smearing, with no zero-point, thermal or entropy terms and no spin–orbit coupling. They hold for this slab and coverage, and the slab's size wasn't varied for this case."], "doubts": ["Some of these results are doubtful; see the notes after them."], "reacting_bonds": {"site_and_mechanism": "at the grafted Y, with the molecule's hydrogen going straight to the MeCp", "bonds_to_form": ["H166–C155", "Y138–O165"], "bonds_to_break": ["O165–H166"], "bonds_free_to_break_or_stay": ["Y138–C152", "Y138–C153", "Y138–C155", "Y138–C156", "Y138–C157"]}, "outcome": "One saddle was found on the path. The path's largest rise is from the adsorbed complex to the products apart.", "values": [{"quantity": "barrier", "definition": "The energy of the saddle less that of the adsorbed complex. The path itself starts 0.13 eV above the latter, and no barrier between those two was calculated.", "eV": {"r²SCAN+rVV10": 1.06, "HSE06-D3(BJ)": 1.1, "rev-vdW-DF2": 0.95, "RPBE": 0.85, "ωB97M-V": 1.24}, "agreement": "The slab's 4 methods with dispersion span 0.29 eV, or 27% of r²SCAN+rVV10's value.", "zero_point_term_to_add_eV": {"r²SCAN+rVV10": -0.16}}, {"quantity": "saddle's energy from the gas", "definition": "The energy of the saddle less that of the reactants apart. It's negative where the saddle lies below the gas's level.", "eV": {"r²SCAN+rVV10": -0.02, "HSE06-D3(BJ)": 0.08, "rev-vdW-DF2": -0.01, "RPBE": 0.36, "ωB97M-V": 0.22}, "agreement": "The slab's 4 methods with dispersion lie on both sides of zero, and span 0.24 eV.", "zero_point_term_to_add_eV": {"r²SCAN+rVV10": -0.05}}, {"quantity": "reverse barrier", "definition": "The energy of the saddle less that of the path's end.", "eV": {"r²SCAN+rVV10": 0.24, "HSE06-D3(BJ)": 0.29, "rev-vdW-DF2": 0.24, "RPBE": 0.33, "ωB97M-V": 0.43}, "agreement": "The slab's 4 methods with dispersion span 0.19 eV, or 79% of r²SCAN+rVV10's value.", "zero_point_term_to_add_eV": {"r²SCAN+rVV10": -0.11}}, {"quantity": "largest rise", "definition": "Each method's own largest rise from one state to a later one, between the reactants and the products, among the states that it calculated. In r²SCAN+rVV10 it's from the adsorbed complex to the products apart.", "eV": {"r²SCAN+rVV10": 1.43, "HSE06-D3(BJ)": 1.46, "rev-vdW-DF2": 1.17, "RPBE": 0.85, "ωB97M-V": 1.48}, "agreement": "The slab's 4 methods with dispersion span 0.31 eV, or 22% of r²SCAN+rVV10's value.", "zero_point_term_to_add_eV": {"r²SCAN+rVV10": -0.09}}, {"quantity": "adsorption energy", "definition": "The energy of the adsorbed complex less that of the reactants apart. It's negative where the gas binds, before it reacts. Only places near the reacting sites were searched.", "eV": {"r²SCAN+rVV10": -1.08, "HSE06-D3(BJ)": -1.02, "rev-vdW-DF2": -0.96, "RPBE": -0.49, "ωB97M-V": -1.03}, "agreement": "The slab's 4 methods with dispersion agree on the sign, and span 0.12 eV, or 11% of r²SCAN+rVV10's value. RPBE, without dispersion, has the same sign as r²SCAN+rVV10.", "zero_point_term_to_add_eV": {"r²SCAN+rVV10": 0.11}}, {"quantity": "reaction energy", "definition": "The energy of the products apart less that of the reactants apart. It's negative where the step releases energy. The surface after was relaxed from this path's end, and may not be in its lowest form.", "eV": {"r²SCAN+rVV10": 0.35, "HSE06-D3(BJ)": 0.44, "rev-vdW-DF2": 0.21, "RPBE": -0.5, "ωB97M-V": 0.45}, "agreement": "The slab's 4 methods with dispersion agree on the sign, and span 0.24 eV, or 69% of r²SCAN+rVV10's value. RPBE, without dispersion, has the opposite sign to r²SCAN+rVV10.", "zero_point_term_to_add_eV": {"r²SCAN+rVV10": 0.02}}, {"quantity": "reaction energy to the lowest product found", "definition": "The same equation's energy, to the lowest product of a separate search over sites and conformers, which a learned potential proposed and DFT relaxed. No path to that product was calculated. This case's series take this value. Its route or site, before it relaxed: with the Y set on three O of the face's, in a search over the places beside its anchor. In it O130 is bonded to H135, Y117, Y109 and Y104; O165 is bonded to H167, Y138 and Y112.", "eV": {"r²SCAN+rVV10": -0.51, "HSE06-D3(BJ)": -0.33, "rev-vdW-DF2": -0.55, "RPBE": -1.02, "ωB97M-V": -0.52}, "agreement": "The slab's 4 methods with dispersion agree on the sign, and span 0.22 eV, or 43% of r²SCAN+rVV10's value. RPBE, without dispersion, has the same sign as r²SCAN+rVV10."}, {"quantity": "reaction energy before anything leaves", "definition": "The energy of the path's end less that of the reactants apart.", "eV": {"r²SCAN+rVV10": -0.26, "HSE06-D3(BJ)": -0.22, "rev-vdW-DF2": -0.25, "RPBE": 0.02, "ωB97M-V": -0.22}, "agreement": "The slab's 4 methods with dispersion agree on the sign, and span 0.04 eV, or 15% of r²SCAN+rVV10's value.", "zero_point_term_to_add_eV": {"r²SCAN+rVV10": 0.06}}, {"quantity": "desorption energy of what leaves", "definition": "The energy of the products apart less that of the path's end. It includes the surface's relaxation afterwards, and no barrier to it was searched for.", "eV": {"r²SCAN+rVV10": 0.61, "HSE06-D3(BJ)": 0.65, "rev-vdW-DF2": 0.46, "RPBE": -0.53, "ωB97M-V": 0.67}, "agreement": "The slab's 4 methods with dispersion agree on the sign, and span 0.21 eV, or 34% of r²SCAN+rVV10's value. RPBE, without dispersion, has the opposite sign to r²SCAN+rVV10.", "zero_point_term_to_add_eV": {"r²SCAN+rVV10": -0.04}}], "rate_constants": {"about": "log₁₀ of rates in s⁻¹ over one saddle at one site, by harmonic transition-state theory. Each takes its method's energies, and r²SCAN+rVV10's quantum vibrations of the atoms that the zero-point terms cover, with those under 50 cm⁻¹ raised to that. The spread is that of the methods with dispersion. It isn't the whole error, since tunnelling, other paths, anharmonic motion and the other atoms' entropy are left out. None is given where a barrier is too low for the theory, or from a molecule that the method binds by under 3kT. They haven't been checked against measurements, and aren't rates of growth or etching.", "tables": [{"of": "From the gas over the saddle. It's for a free site and an ideal gas at 1 Torr, and holds while adsorbed molecules mostly desorb again. None is given where they would mostly fill the site. The products lie above this saddle, so the whole step can be far slower.", "rates": [{"celsius": 200, "log10_per_second": {"r²SCAN+rVV10": 3.3, "HSE06-D3(BJ)": 2.2, "rev-vdW-DF2": 3.1, "RPBE": -0.8, "ωB97M-V": 0.7}, "spread_in_decades": 2.6}, {"celsius": 300, "log10_per_second": {"r²SCAN+rVV10": 3.1, "HSE06-D3(BJ)": 2.2, "rev-vdW-DF2": 3.0, "RPBE": -0.3, "ωB97M-V": 1.0}, "spread_in_decades": 2.1}, {"celsius": 400, "log10_per_second": {"r²SCAN+rVV10": 3.0, "HSE06-D3(BJ)": 2.2, "rev-vdW-DF2": 2.9, "RPBE": 0.1, "ωB97M-V": 1.2}, "spread_in_decades": 1.8}]}, {"of": "From the adsorbed complex over the saddle. The molecule can desorb instead, so this doesn't rank gases by how readily they react. The products lie above this saddle, so the whole step can be far slower.", "rates": [{"celsius": 100, "log10_per_second": {"r²SCAN+rVV10": 0.8, "HSE06-D3(BJ)": 0.2, "rev-vdW-DF2": 2.2, "RPBE": 3.6, "ωB97M-V": -1.7}, "spread_in_decades": 3.9}, {"celsius": 200, "log10_per_second": {"r²SCAN+rVV10": 3.4, "HSE06-D3(BJ)": 2.9, "rev-vdW-DF2": 4.5, "RPBE": 5.6, "ωB97M-V": 1.4}, "spread_in_decades": 3.1}, {"celsius": 300, "log10_per_second": {"r²SCAN+rVV10": 5.1, "HSE06-D3(BJ)": 4.7, "rev-vdW-DF2": 6.0, "RPBE": 6.9, "ωB97M-V": 3.4}, "spread_in_decades": 2.6}, {"celsius": 400, "log10_per_second": {"r²SCAN+rVV10": 6.3, "HSE06-D3(BJ)": 6.0, "rev-vdW-DF2": 7.1, "RPBE": 7.8, "ωB97M-V": 4.9}, "spread_in_decades": 2.2}]}, {"of": "Backwards from the path's end over the saddle. The molecule can desorb instead, so this doesn't rank gases by how readily they react.", "rates": [{"celsius": 100, "log10_per_second": {"r²SCAN+rVV10": 10.5, "HSE06-D3(BJ)": 9.8, "rev-vdW-DF2": 10.5, "RPBE": null, "ωB97M-V": 7.9}, "spread_in_decades": 2.6}, {"celsius": 200, "log10_per_second": {"r²SCAN+rVV10": 10.9, "HSE06-D3(BJ)": 10.3, "rev-vdW-DF2": 10.9, "RPBE": null, "ωB97M-V": 8.8}, "spread_in_decades": 2.1}, {"celsius": 300, "log10_per_second": {"r²SCAN+rVV10": 11.1, "HSE06-D3(BJ)": 10.6, "rev-vdW-DF2": 11.1, "RPBE": null, "ωB97M-V": 9.4}, "spread_in_decades": 1.7}, {"celsius": 400, "log10_per_second": {"r²SCAN+rVV10": 11.3, "HSE06-D3(BJ)": 10.9, "rev-vdW-DF2": 11.3, "RPBE": null, "ωB97M-V": 9.9}, "spread_in_decades": 1.4}]}]}, "notes": ["Where two minima follow each other on the path, the saddle between them wasn't located. They can differ in conformation or in bonding."], "states": {"about": "All of these are r²SCAN+rVV10's, unless a key names another method. An atom's number is its place in the cell, and a bonded neighbour is any atom within about 1.3 times the sum of the covalent radii, which at a saddle can be a mere contact. Energies count from the surface before the step, with any arriving gas far away. An imaginary wavenumber is from DFT's curvature along a direction that the optimiser's model gave, so its size is a lower limit. Stiff vibrations are the harmonic ones above 1300 cm⁻¹, of the atoms around the reacting bonds alone. A slab's gap and edges are those of the whole thin slab at its k-points, surface states and underside included, so they aren't the material's own. Where a molecule has no bound empty level, its LUMO is a state of its box. The dipole is the whole cell's, and is positive where its positive end is on top.", "in_order": [{"state": "the surface before the step", "is": "a minimum", "lengths_Å": {"Y138–C152": 2.69, "Y138–C153": 2.71, "Y138–C155": 2.69, "Y138–C156": 2.66, "Y138–C157": 2.69}, "bonded_neighbours_Å": {"Y138": "O128 2.20, O130 2.25, 10 C at 2.64 to 2.73", "C152": "H158 1.08, C157 1.41, C153 1.42, Y138 2.69", "C153": "C155 1.42, C152 1.42, C154 1.50, Y138 2.71", "C155": "H162 1.08, C153 1.42, C156 1.42, Y138 2.69", "C156": "H163 1.08, C157 1.41, C155 1.42, Y138 2.66", "C157": "H164 1.08, C156 1.41, C152 1.41, Y138 2.69"}, "bader_charges_e": {"Y138": 2.06, "C152": -0.17, "C153": -0.12, "C155": -0.19, "C156": -0.18, "C157": -0.14}, "gap_eV": {"r²SCAN+rVV10": 3.38, "HSE06-D3(BJ)": 3.87}, "band_edges_from_the_vacuum_eV": {"r²SCAN+rVV10": {"highest_filled": -5.08, "lowest_empty": -1.7}, "HSE06-D3(BJ)": {"highest_filled": -5.47, "lowest_empty": -1.6}}, "dipole_e_Å": -0.5}, {"state": "the arriving gas", "is": "a molecule of H₂O", "lengths_Å": {"O165–H166": 0.96}, "stiff_vibrations_per_cm": [1642, 3811, 3913], "bonded_neighbours_Å": {"O165": "H166 0.96, H167 0.96", "H166": "O165 0.96"}, "bader_charges_e": {"O165": -1.13, "H166": 0.57}, "homo_lumo_gap_eV": {"r²SCAN+rVV10": 7.22, "HSE06-D3(BJ)": 7.97}}, {"state": "the adsorbed complex", "is": "a minimum off the path, the lowest that was found with the gas whole, which may lie at another site", "energy_eV": -1.08, "lengths_Å": {"O165–H166": 0.96, "O165–Y109": 2.44, "H167–O130": 1.62}, "bonded_neighbours_Å": {"Y109": "O121 2.18, O84 2.26, O120 2.30, O98 2.31, O100 2.34, O165 2.44", "O130": "H135 0.97, Y138 2.27, Y117 2.38", "O165": "H166 0.96, H167 1.00, Y109 2.44", "H166": "O165 0.96", "H167": "O165 1.00"}, "bader_charges_e": {"Y109": 2.23, "O130": -1.32, "O165": -1.26, "H166": 0.59, "H167": 0.64, "sum over the atoms from the gas": -0.03}, "gap_eV": {"r²SCAN+rVV10": 3.55, "HSE06-D3(BJ)": 4.05}, "dipole_e_Å": -0.38, "other_bonds_since_the_reactants": "Y109–O165 formed"}, {"state": "the path's start", "is": "a minimum", "energy_eV": -0.96, "lengths_Å": {"H166–C155": 3.23, "Y138–O165": 2.53, "O165–H166": 0.96, "Y138–C152": 2.75, "Y138–C153": 2.77, "Y138–C155": 2.74, "Y138–C156": 2.75, "Y138–C157": 2.77}}, {"state": "intermediate 1", "is": "a minimum", "energy_eV": -0.73, "lengths_Å": {"H166–C155": 2.4, "Y138–O165": 2.29, "O165–H166": 0.98, "Y138–C152": 2.66, "Y138–C153": 3.25, "Y138–C155": 3.87, "Y138–C156": 3.8, "Y138–C157": 3.1}}, {"state": "the saddle", "is": "a saddle", "energy_eV": -0.02, "lengths_Å": {"H166–C155": 1.28, "Y138–O165": 2.15, "O165–H166": 1.41, "Y138–C152": 2.93, "Y138–C153": 3.28, "Y138–C155": 3.76, "Y138–C156": 3.91, "Y138–C157": 3.4}, "angles_deg": {"O165–H166–C155": 163, "Y138–C155–H166": 42, "H166–O165–Y138": 110, "C152–Y138–O165": 81, "C153–Y138–O165": 64, "C155–Y138–O165": 44, "C156–Y138–O165": 51, "C157–Y138–O165": 70}, "imaginary_wavenumber_per_cm": 732, "bonded_neighbours_Å": {"Y138": "O165 2.15, O128 2.17, O130 2.26, C142 2.64, C143 2.67, C140 2.68, C144 2.71, C139 2.71, C152 2.93", "C152": "H158 1.09, C153 1.38, C157 1.44, Y138 2.93", "C153": "C152 1.38, C155 1.45, C154 1.49", "C155": "H162 1.09, H166 1.28, C153 1.45, C156 1.45", "C156": "H163 1.08, C157 1.37, C155 1.45", "C157": "H164 1.08, C156 1.37, C152 1.44", "O165": "H167 0.99, Y138 2.15, Y106 2.73", "H166": "C155 1.28"}, "bader_charges_e": {"Y138": 2.14, "C152": -0.17, "C153": -0.05, "C155": -0.17, "C156": -0.04, "C157": -0.07, "O165": -1.33, "H166": 0.39}, "gap_eV": {"r²SCAN+rVV10": 3.36, "HSE06-D3(BJ)": 3.91}, "dipole_e_Å": -0.59, "other_bonds_since_the_reactants": "Y106–O165 formed"}, {"state": "the path's end", "is": "a minimum", "energy_eV": -0.26, "lengths_Å": {"H166–C155": 1.1, "Y138–O165": 2.06, "O165–H166": 2.39, "Y138–C152": 3.11, "Y138–C153": 3.41, "Y138–C155": 3.97, "Y138–C156": 4.04, "Y138–C157": 3.56}, "bonded_neighbours_Å": {"Y138": "O165 2.06, O128 2.16, O130 2.28, C142 2.65, C140 2.68, C143 2.68, C139 2.71, C144 2.72", "C152": "H158 1.09, C153 1.36, C157 1.46", "C153": "C152 1.36, C154 1.49, C155 1.50", "C155": "H162 1.10, H166 1.10, C156 1.49, C153 1.50", "C156": "H163 1.08, C157 1.35, C155 1.49", "C157": "H164 1.08, C156 1.35, C152 1.46", "O165": "H167 0.97, Y138 2.06, Y106 2.62", "H166": "C155 1.10"}, "bader_charges_e": {"Y138": 2.14, "C152": -0.12, "C153": -0.04, "C155": -0.01, "C156": -0.02, "C157": -0.04, "O165": -1.36, "H166": 0.12}, "gap_eV": {"r²SCAN+rVV10": 3.61, "HSE06-D3(BJ)": 4.36}, "dipole_e_Å": -0.33, "other_bonds_since_the_reactants": "Y106–O165 formed"}, {"state": "the surface after the step", "is": "a minimum", "lengths_Å": {"Y138–O165": 2.04}, "stiff_vibrations_per_cm": [3508], "bonded_neighbours_Å": {"Y138": "O165 2.04, O128 2.13, O130 2.22, C139 2.67, C140 2.68, C144 2.70, C142 2.71, C143 2.73", "O165": "H167 0.97, Y138 2.04, Y106 2.72"}, "bader_charges_e": {"Y138": 2.14, "O165": -1.38}, "gap_eV": {"r²SCAN+rVV10": 3.79, "HSE06-D3(BJ)": 4.37}, "band_edges_from_the_vacuum_eV": {"r²SCAN+rVV10": {"highest_filled": -5.49, "lowest_empty": -1.7}, "HSE06-D3(BJ)": {"highest_filled": -5.94, "lowest_empty": -1.57}}, "dipole_e_Å": -0.48, "other_bonds_since_the_reactants": "Y106–O165 formed"}, {"state": "the leaving gas", "is": "a molecule of C₆H₈", "lengths_Å": {"H166–C155": 1.1}, "bonded_neighbours_Å": {"C152": "H158 1.08, C153 1.35, C157 1.46", "C153": "C152 1.35, C154 1.49, C155 1.50", "C155": "H166 1.10, H162 1.10, C156 1.50, C153 1.50", "C156": "H163 1.08, C157 1.35, C155 1.50", "C157": "H164 1.08, C156 1.35, C152 1.46", "H166": "C155 1.10"}, "bader_charges_e": {"C152": -0.04, "C153": -0.03, "C155": 0.01, "C156": -0.05, "C157": -0.04, "H166": 0.02}, "homo_lumo_gap_eV": {"r²SCAN+rVV10": 3.97, "HSE06-D3(BJ)": 4.78}}]}, "structures": {"about": "Positions in Å of the reacting groups and the atoms that hold them, with the vacuum along +z. The slab is periodic in its plane, so two bonded atoms may be printed a cell apart. The minima and saddles are r²SCAN+rVV10's.", "the path's start": "Y106 -1.70 3.14 14.20; Y138 -0.12 2.62 17.66; C152 -0.14 4.88 19.24; C153 -0.68 5.31 18.01; C154 -0.05 6.33 17.11; C155 -1.93 4.67 17.84; C156 -2.17 3.89 18.99; C157 -1.08 4.02 19.86; H158 0.81 5.20 19.66; H159 -0.83 6.88 16.56; H160 0.68 5.86 16.43; H161 0.51 7.06 17.68; H162 -2.58 4.79 16.98; H163 -3.08 3.35 19.21; H164 -0.98 3.57 20.83; O165 -2.33 1.46 17.24; H166 -2.86 1.59 18.04; H167 -2.88 1.92 16.47", "the saddle": "Y106 -1.71 3.14 14.31; Y138 -0.02 2.78 17.49; C152 -0.38 5.15 19.19; C153 -0.98 5.85 18.16; C154 -0.32 6.75 17.16; C155 -2.41 5.59 18.23; C156 -2.63 4.90 19.49; C157 -1.41 4.58 20.02; H158 0.68 5.14 19.41; H159 -1.07 7.11 16.44; H160 0.51 6.24 16.66; H161 0.10 7.63 17.65; H162 -3.14 6.26 17.78; H163 -3.60 4.57 19.85; H164 -1.25 4.00 20.92; O165 -2.06 3.25 17.01; H166 -2.39 4.52 17.52; H167 -2.85 2.87 16.54", "the path's end": "Y106 -1.71 3.13 14.37; Y138 0.00 2.78 17.45; C152 -0.39 5.31 19.22; C153 -0.82 6.02 18.15; C154 -0.02 6.81 17.17; C155 -2.32 5.95 18.11; C156 -2.68 5.17 19.33; C157 -1.55 4.79 19.96; H158 0.64 5.20 19.54; H159 -0.69 7.35 16.49; H160 0.68 6.17 16.62; H161 0.60 7.56 17.67; H162 -2.78 6.94 18.07; H163 -3.69 4.92 19.61; H164 -1.49 4.20 20.86; O165 -1.98 3.12 16.98; H166 -2.61 5.41 17.19; H167 -2.86 2.86 16.65"}, "notes_on_the_results": {"doubts": ["In the adsorbed complex, from which the barrier counts, the gas is bonded to Y109 and not to the reacting site. By the saddle that hold has given way to Y106–O165, and the value includes that change.", "This path's product lies 0.9 eV above the lowest that was found in r²SCAN+rVV10, so the rise to it is this path's alone, and the step's may be far lower."]}, "run_times": ["search for the lowest product with the learned potential PET-MAD and D3(BJ), 2 runs (167 to 178 atoms): 606 to 811 s each on 16 vCPUs (AMD EPYC, Intel Xeon).", "first guesses at the step's saddles with the learned potential PET-MAD and D3(BJ), 2 runs (167 to 178 atoms): 474 to 964 s each on 16 vCPUs (AMD EPYC, Intel Xeon).", "relaxations with a learned potential, and not DFT, 3 runs (153 to 167 atoms): 29 to 62 s each on one shared H100.", "checks of the proposed structures with the learned potential PET-MAD and D3(BJ), 3 runs (167 to 178 atoms): 97 to 576 s each on 8 vCPUs (Intel Xeon).", "r²SCAN+rVV10 relaxation in our DFT code, with the learned potential PET-MAD choosing the steps, 17 runs (138 to 167 atoms): 73 to 504 s each on 16 vCPUs (AMD EPYC, Intel Xeon).", "r²SCAN+rVV10 single point in our DFT code, with a search for lower electronic states, 21 runs (138 to 167 atoms): 151 to 843 s each on 16 vCPUs (AMD EPYC, Intel Xeon, Intel Xeon 6975P-C).", "r²SCAN+rVV10 relaxation of a molecule in our DFT code, with the learned potential PET-MAD choosing the steps (40 atoms): 51 s on 16 vCPUs (AMD EPYC).", "r²SCAN+rVV10 single point of a molecule in our DFT code, with a search for lower electronic states (40 atoms): 133 s on 16 vCPUs (Intel Xeon).", "relaxations with the learned potential PET-MAD and D3(BJ), 2 runs (153 to 164 atoms): 152 to 267 s each on 16 vCPUs (AMD EPYC, Intel Xeon).", "search for the step's paths with the learned potential PET-MAD and D3(BJ) (167 atoms): 8,014 s on 16 vCPUs (Intel Xeon).", "searches for saddles and their ends with a learned potential, and not DFT, 3 runs (167 atoms): 28 to 605 s each on one shared H100.", "turning groups about their bonds, with no energies: 3 s on 4 vCPUs (AMD EPYC).", "r²SCAN+rVV10 relaxation of a molecule in our DFT code, with the learned potential PET-MAD choosing the steps, 3 runs (3 to 14 atoms): 12 to 49 s each on 8 vCPUs (AMD EPYC).", "r²SCAN+rVV10 single point of a molecule in our DFT code, with a search for lower electronic states, 3 runs (3 to 14 atoms): 15 to 62 s each on 8 vCPUs (AMD EPYC).", "r²SCAN+rVV10 search for saddles and their ends in our DFT code, with the learned potential PET-MAD choosing the steps, 3 runs (167 atoms): 465 to 3,024 s each on 16 vCPUs (AMD EPYC, Intel Xeon).", "rev-vdW-DF2 single point in our DFT code, with a search for lower electronic states, 2 runs (153 to 164 atoms): 102 to 248 s each on 16 vCPUs (AMD EPYC, Intel Xeon).", "RPBE single point in our DFT code, with a search for lower electronic states, 2 runs (153 to 164 atoms): 111 to 264 s each on 16 vCPUs (AMD EPYC, Intel Xeon).", "HSE06-D3(BJ) single point in our DFT code, with a search for lower electronic states, 2 runs (153 to 164 atoms): 625 to 1,173 s each on 16 vCPUs (AMD EPYC, Intel Xeon).", "ωB97M-V single point in our DFT code, with a search for lower electronic states, 2 runs (153 to 164 atoms): 64 to 74 s each on one H100.", "rev-vdW-DF2 single point of a molecule in our DFT code, with a search for lower electronic states, 2 runs (3 to 14 atoms): 11 to 31 s each on 8 vCPUs (AMD EPYC, Intel Xeon).", "RPBE single point of a molecule in our DFT code, with a search for lower electronic states, 2 runs (3 to 14 atoms): 6 to 17 s each on 8 vCPUs (AMD EPYC, Intel Xeon).", "HSE06-D3(BJ) single point of a molecule in our DFT code, with a search for lower electronic states, 2 runs (3 to 14 atoms): 12 to 53 s each on 8 vCPUs (AMD EPYC, Intel Xeon).", "ωB97M-V single point of a molecule in our DFT code, with a search for lower electronic states, 2 runs (3 to 14 atoms): 34 to 118 s each on 8 vCPUs (AMD EPYC, Intel Xeon).", "rev-vdW-DF2 single points on 4 structures in our DFT code, with a search for lower electronic states (167 atoms): 884 s on 16 vCPUs (Intel Xeon).", "RPBE single points on 4 structures in our DFT code, with a search for lower electronic states (167 atoms): 366 s on 16 vCPUs (AMD EPYC).", "HSE06-D3(BJ) single points on 4 structures in our DFT code, with a search for lower electronic states (167 atoms): 2,458 s on 16 vCPUs (AMD EPYC).", "a run of our DFT code that needed more memory (153 atoms): 1,356 s on 16 vCPUs (Intel Xeon).", "ωB97M-V single points on 4 structures in our DFT code, with a search for lower electronic states (167 atoms): 274 s on one H100.", "r²SCAN+rVV10 force constants by finite differences in our DFT code, 5 runs (153 to 167 atoms): 434 to 3,753 s each on 16 vCPUs (AMD EPYC, Intel Xeon).", "r²SCAN+rVV10 force constants by finite differences in our DFT code, 2 runs (3 to 14 atoms): 35 to 563 s each on 8 vCPUs (AMD EPYC, Intel Xeon)."]}